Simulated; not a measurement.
{"formula": "C19H15BrO3", "space_group": "P-1", "property": "Bader charges", "method": {"name": "r²SCAN+rVV10, with Bader's analysis of the density", "program": "our DFT code", "known_error": "In our tests on over 100 crystals, our DFT code's and VASP's mean charges of an element differed by 0.01 e in the median, and by about 0.3 e at most, in perchlorates, where our DFT code's match a calculation with all the electrons."}, "notes": ["Sites are numbered by element in the order of the structure's list, and are given only where an element's atoms differ by 0.05 e or more.", "A Bader charge is not an oxidation state: in a salt it's usually smaller, and in an alloy it also counts how the atoms share the space.", "Our own script averages the atoms' charges, and gives any maximum of the density on a bond between two like atoms of a non-metal or metalloid to those atoms.", "The remaining notes are on the crystal's structure and ground state.", "In a crystal of molecules, the gap in r²SCAN+rVV10 was typically 35 to 45% narrower than by G₀W₀ in our tests."], "structure": {"cell": {"a": 7.273, "b": 9.948, "c": 10.999, "alpha": 97.71, "beta": 95.3, "gamma": 106.49}, "sites": [["C", "2i", 0.0044, 0.2379, 0.247], ["C", "2i", 0.0248, 0.746, 0.2084], ["C", "2i", 0.0517, 0.852, 0.3034], ["C", "2i", 0.1187, 0.2725, 0.9016], ["C", "2i", 0.1244, 0.6333, 0.2065], ["C", "2i", 0.145, 0.2415, 0.3374], ["C", "2i", 0.1966, 0.8443, 0.7463], ["C", "2i", 0.2619, 0.5128, 0.6124], ["C", "2i", 0.3071, 0.07, 0.0757], ["C", "2i", 0.3283, 0.7377, 0.9198], ["C", "2i", 0.3239, 0.6167, 0.5403], ["C", "2i", 0.3484, 0.3192, 0.3496], ["C", "2i", 0.338, 0.1678, 0.9953], ["C", "2i", 0.3546, 0.8361, 0.8383], ["C", "2i", 0.3909, 0.4951, 0.706], ["C", "2i", 0.4182, 0.4214, 0.2749], ["C", "2i", 0.4608, 0.0691, 0.1591], ["C", "2i", 0.4821, 0.7347, 1.0027], ["C", "2i", 0.4838, 0.3008, 0.441], ["H", "2i", 0.029, 0.0716, 0.6969], ["H", "2i", 0.0366, 0.2925, 0.1692], ["H", "2i", 0.032, 0.5374, 0.2335], ["H", "2i", 0.0995, 0.1811, 0.4103], ["H", "2i", 0.1132, 0.4449, 0.5946], ["H", "2i", 0.1545, 0.8634, 0.3851], ["H", "2i", 0.1541, 0.6002, 0.1138], ["H", "2i", 0.1639, -0.0036, 0.0722], ["H", "2i", 0.1887, 0.6604, 0.9183], ["H", "2i", 0.2239, 0.6336, 0.4691], ["H", "2i", 0.2592, 0.6708, 0.2703], ["H", "2i", 0.3192, 0.4351, 0.2012], ["H", "2i", 0.3424, 0.415, 0.7632], ["H", "2i", 0.4412, -0.0056, 0.2235], ["H", "2i", 0.4629, 0.6575, 0.0648], ["O", "2i", 0.1719, 0.3775, 0.9812], ["O", "2i", 0.1845, 0.1577, 0.9058], ["O", "2i", 0.2348, 0.9197, 0.6664], ["Br", "2i", 0.4087, 0.1588, 0.5411]], "relaxed_in": "r²SCAN+rVV10", "starting_structure": "a measured one from the Crystallography Open Database"}, "values": {"mean_charges_e": {"C": 0.14, "H": 0.07, "O": -1.2, "Br": -0.03}, "charges_of_unlike_sites_e": {"C1": -0.06, "C2": -0.03, "C3": -0.06, "C4": 1.56, "C5": -0.02, "C6": -0.05, "C7": 1.0, "C8": -0.03, "C9": 0.01, "C10": -0.03, "C11": 0.02, "C12": 0.04, "C13": 0.43, "C14": -0.02, "C15": -0.01, "C16": -0.02, "C17": -0.01, "C18": 0.02, "C19": -0.11, "H1": 0.12, "H2": 0.06, "H3": 0.03, "H4": 0.1, "H5": 0.05, "H6": 0.09, "H7": 0.05, "H8": 0.08, "H9": 0.07, "H10": 0.06, "H11": 0.04, "H12": 0.08, "H13": 0.05, "H14": 0.09, "H15": 0.07}, "mean_basin_volumes_Å3": {"C": 10.2, "H": 6.3, "O": 16.5, "Br": 34.3}}, "ground_state": {"method": "r²SCAN+rVV10", "program": "our DFT code", "energy_above_hull_meV_per_atom": 236, "magnetic_order": "none"}, "notes_on_the_results": {"notes": ["The remaining notes are on the crystal's structure and ground state.", "Its volume ends 9% smaller than in the measured structure from which it began. The calculation leaves out thermal and zero-point expansion."]}, "run_times": {"this_property": ["Our DFT code, r²SCAN+rVV10 single point with Bader charges (76 atoms, 60 k-points): 77 s on 16 vCPUs (Intel Xeon)."]}}